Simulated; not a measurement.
{"formula": "Y4PdPt3", "space_group": "Pm", "property": "surface energy and work function", "of": {"face": "(0 1 2)", "terminations": ["PdPt, with 2 Y at 0.14 Å beneath it as cut", "2 Pt, with 2 Y at 0.13 Å beneath it as cut"]}, "method": {"name": "r²SCAN on a slab", "program": "dft", "known_error": "In our r²SCAN tests, work functions were 0.2 eV too low on average and up to 0.7 (37 faces of 16 crystals), and five elements' mean surface energies within 21% of measurement; compounds' are untested."}, "notes": ["The surface stress is rough: in our test on one face of a metal, it went from 0.8 to 1.9 N/m with the mesh and the thickness.", "The cut breaks 14.2 Y–Pt (2.96 to 3.03 Å), 4.7 Y–Pd (3.00 to 3.02 Å), 4.7 Y–Y (3.68 to 3.69 Å), 1.6 Pd–Pt (2.87 Å) and 1.6 Pt–Pt (2.90 Å) bonds per nm², for the two new faces together.", "The slab's two sides differ, so its energy and stress are their means, and any pair of numbers is in the order of the terminations.", "The slab is bare and stoichiometric. A learned potential (PET-OMat) chose its cut and starting positions, from which r²SCAN relaxed it, with its middle held. A reconstruction may have been missed, and no other thickness was tried.", "The values leave out spin–orbit coupling."], "values": {"mean_surface_energy_J_per_m2": 1.15, "work_function_eV": [3.38, 3.4], "mean_tensile_surface_stress_averaged_over_directions_N_per_m": 1.1, "outer_atoms_move_out_from_slab_middle_A": [{"Pd": -0.16, "Pt": -0.18}, {"Pt": -0.17}]}, "structure": {"cell": {"a": 5.55, "b": 4.516, "c": 7.055, "beta": 89.92}, "sites": [["Y", "1a", 0, 0, 0], ["Y", "1a", 0.2136, 0, 0.5017], ["Y", "1b", 0.4966, 0.5, 0.8627], ["Y", "1b", 0.7184, 0.5, 0.3706], ["Pd", "1a", 0.5111, 0, 0.1424], ["Pt", "1a", 0.7003, 0, 0.6415], ["Pt", "1b", 0.0103, 0.5, 0.7286], ["Pt", "1b", 0.2083, 0.5, 0.2248]], "relaxed_in": "r²SCAN", "starting_structure": "a calculated one from the Open Quantum Materials Database", "slab": {"atoms": 32, "thickness_A": 11.1, "surface_cell": {"a": 5.55, "b": 11.46, "gamma": 89.9}}}, "ground_state": {"method": "r²SCAN", "program": "dft", "energy_above_hull_meV_per_atom": 0, "magnetic_order": "none"}, "run_times": {"this_property": ["The learned potential PET-OMat, first guess at the structure, which DFT may not use (8 atoms): 8 s on 4 vCPUs (AMD EPYC).", "The learned potential PET-OMat, screening and relaxations of candidate slabs, 3 runs (at most 112 atoms): from 55 s (1 face) to 2.6 min (15 faces) on 16 vCPUs, summing to 4.6 min.", "r²SCAN relaxation in a fixed cell, 5 runs (cell with vacuum): from 27 s (16 atoms, 56 k-points, 4 steps) to 3.4 min (32 atoms, 28 k-points, 4 steps) on 16 vCPUs, summing to 6.0 min.", "r²SCAN single point, 8 runs: from 38 s (8 atoms, 1,200 k-points) to 2.7 min (32 atoms, 50 k-points, cell with vacuum) on 16 vCPUs (Intel Xeon), summing to 10 min.", "Together these used 5.6 vCPU-hours.", "These runs were for 5 cuts of its faces together."]}}